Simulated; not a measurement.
{"formula": "C13H9CdN5S5", "space_group": "P-1", "property": "electric field gradients and quadrupole couplings", "method": {"name": "r²SCAN+rVV10", "program": "dft", "known_error": "In our tests on 74 crystals, 83 quadrupole couplings of various elements lay typically 10% from the measured ones, and within 25% four times in five, though small ones can be far off."}, "notes": ["The gradients are for atoms at rest. Vzz is the tensor's principal value of largest size. A coupling is the size of eQVzz/h, for the isotope's tabulated quadrupole moment Q (Stone, IAEA, INDC(NDS)-0833, 2021). A site's number counts its element's sites in the structure's order.", "Our tests had no ²H, and no ¹⁴N in a molecule. Where water or a CH₃, NH₃ or NH₄ group turns, a measured coupling is an average, and can be far smaller.", "The remaining notes are on the crystal's structure and ground state.", "The gap in r²SCAN+rVV10 is typically 20 to 30% too narrow, by our tests."], "caution": "Some of these results are doubtful; see the notes after them.", "values": {"sites": {"Cd": {"Vzz_1e21_V_per_m2": 3.08, "asymmetry": 0.52}, "C1": {"Vzz_1e21_V_per_m2": 3.3, "asymmetry": 0.8}, "C2": {"Vzz_1e21_V_per_m2": 3.07, "asymmetry": 0.25}, "C3": {"Vzz_1e21_V_per_m2": -3.3, "asymmetry": 0.04}, "C4": {"Vzz_1e21_V_per_m2": -2.0, "asymmetry": 0.44}, "C5": {"Vzz_1e21_V_per_m2": -3.22, "asymmetry": 0.01}, "C6": {"Vzz_1e21_V_per_m2": 3.14, "asymmetry": 0.05}, "C7": {"Vzz_1e21_V_per_m2": 3.94, "asymmetry": 0.06}, "C8": {"Vzz_1e21_V_per_m2": 4.36, "asymmetry": 0.11}, "C9": {"Vzz_1e21_V_per_m2": -3.27, "asymmetry": 0.13}, "C10": {"Vzz_1e21_V_per_m2": -2.25, "asymmetry": 0.41}, "C11": {"Vzz_1e21_V_per_m2": 3.18, "asymmetry": 0.2}, "C12": {"Vzz_1e21_V_per_m2": -3.79, "asymmetry": 0.81}, "C13": {"Vzz_1e21_V_per_m2": 2.71, "asymmetry": 0.33}, "N1": {"Vzz_1e21_V_per_m2": -3.58, "asymmetry": 0.32, "Vzz_axis": "towards a neighbouring C", "isotope": "14N", "quadrupole_coupling_size_MHz": 1.77, "highest_NQR_line_MHz": 1.47}, "N2": {"Vzz_1e21_V_per_m2": -8.15, "asymmetry": 0.17, "Vzz_axis": "at 58° to its shortest bond (to C)", "isotope": "14N", "quadrupole_coupling_size_MHz": 4.03, "highest_NQR_line_MHz": 3.19}, "N3": {"Vzz_1e21_V_per_m2": -3.34, "asymmetry": 0.2, "Vzz_axis": "towards a neighbouring C", "isotope": "14N", "quadrupole_coupling_size_MHz": 1.65, "highest_NQR_line_MHz": 1.32}, "N4": {"Vzz_1e21_V_per_m2": -4.19, "asymmetry": 0.17, "Vzz_axis": "towards a neighbouring C", "isotope": "14N", "quadrupole_coupling_size_MHz": 2.07, "highest_NQR_line_MHz": 1.64}, "N5": {"Vzz_1e21_V_per_m2": 2.93, "asymmetry": 0.34, "Vzz_axis": "at 85° to the line to its nearest atom, an H", "isotope": "14N", "quadrupole_coupling_size_MHz": 1.45, "highest_NQR_line_MHz": 1.21}, "H1": {"Vzz_1e21_V_per_m2": 2.74, "asymmetry": 0.07, "isotope": "2H", "quadrupole_coupling_size_MHz": 0.189, "highest_NQR_line_MHz": 0.145}, "H2": {"Vzz_1e21_V_per_m2": 2.81, "asymmetry": 0.06, "isotope": "2H", "quadrupole_coupling_size_MHz": 0.194, "highest_NQR_line_MHz": 0.149}, "H3": {"Vzz_1e21_V_per_m2": 2.85, "asymmetry": 0.06, "isotope": "2H", "quadrupole_coupling_size_MHz": 0.197, "highest_NQR_line_MHz": 0.151}, "H4": {"Vzz_1e21_V_per_m2": 2.81, "asymmetry": 0.04, "isotope": "2H", "quadrupole_coupling_size_MHz": 0.194, "highest_NQR_line_MHz": 0.148}, "H5": {"Vzz_1e21_V_per_m2": 1.63, "asymmetry": 0.26, "isotope": "2H", "quadrupole_coupling_size_MHz": 0.112, "highest_NQR_line_MHz": 0.092}, "H6": {"Vzz_1e21_V_per_m2": 2.79, "asymmetry": 0.03, "isotope": "2H", "quadrupole_coupling_size_MHz": 0.193, "highest_NQR_line_MHz": 0.146}, "H7": {"Vzz_1e21_V_per_m2": 2.84, "asymmetry": 0.06, "isotope": "2H", "quadrupole_coupling_size_MHz": 0.196, "highest_NQR_line_MHz": 0.15}, "H8": {"Vzz_1e21_V_per_m2": 2.73, "asymmetry": 0.07, "isotope": "2H", "quadrupole_coupling_size_MHz": 0.188, "highest_NQR_line_MHz": 0.145}, "H9": {"Vzz_1e21_V_per_m2": 2.83, "asymmetry": 0.07, "isotope": "2H", "quadrupole_coupling_size_MHz": 0.196, "highest_NQR_line_MHz": 0.15}, "S1": {"Vzz_1e21_V_per_m2": 20.9, "asymmetry": 0.24, "isotope": "33S", "quadrupole_coupling_size_MHz": 35.0, "highest_NQR_line_MHz": 17.7}, "S2": {"Vzz_1e21_V_per_m2": 20.6, "asymmetry": 0.29, "isotope": "33S", "quadrupole_coupling_size_MHz": 34.6, "highest_NQR_line_MHz": 17.5}, "S3": {"Vzz_1e21_V_per_m2": -28.5, "asymmetry": 0.72, "isotope": "33S", "quadrupole_coupling_size_MHz": 47.8, "highest_NQR_line_MHz": 25.8}, "S4": {"Vzz_1e21_V_per_m2": -26.8, "asymmetry": 0.66, "isotope": "33S", "quadrupole_coupling_size_MHz": 44.9, "highest_NQR_line_MHz": 24.1}, "S5": {"Vzz_1e21_V_per_m2": 20.9, "asymmetry": 0.26, "isotope": "33S", "quadrupole_coupling_size_MHz": 35.1, "highest_NQR_line_MHz": 17.7}}}, "structure": {"cell": {"a": 8.02, "b": 10.531, "c": 11.626, "alpha": 80.63, "beta": 74.51, "gamma": 71.71}, "sites": [["Cd", "2i", 0.1859, 0.2055, 0.4551], ["C", "2i", 0.0432, 0.7906, 0.154], ["C", "2i", 0.0577, 0.8255, 0.913], ["C", "2i", 0.0611, 0.4722, 0.6275], ["C", "2i", 0.0822, 0.2103, 1.0017], ["C", "2i", 0.145, 0.9222, 0.3868], ["C", "2i", 0.1875, 0.8285, 0.0758], ["C", "2i", 0.1943, 0.8464, 0.9539], ["C", "2i", 0.376, 0.5428, 0.3379], ["C", "2i", 0.3746, 0.9423, 0.6235], ["C", "2i", 0.4078, 0.399, 0.8311], ["C", "2i", 0.4078, 0.6271, 0.4047], ["C", "2i", 0.4703, 0.3013, 0.6502], ["C", "2i", 0.4664, 0.5306, 0.2185], ["N", "2i", 0.0713, 0.8479, 0.4497], ["N", "2i", 0.0901, 0.227, 0.8843], ["N", "2i", 0.124, 0.3779, 0.5721], ["N", "2i", 0.3055, 0.0571, 0.6046], ["N", "2i", 0.3799, 0.318, 0.7642], ["H", "2i", 0.0312, 0.7755, 0.2501], ["H", "2i", 0.059, 0.8365, 0.8186], ["H", "2i", 0.2906, 0.8451, 0.1108], ["H", "2i", 0.3054, 0.8747, 0.89], ["H", "2i", 0.2734, 0.2721, 0.8025], ["H", "2i", 0.2775, 0.4884, 0.3783], ["H", "2i", 0.3367, 0.6405, 0.4969], ["H", "2i", 0.4402, 0.2305, 0.6068], ["H", "2i", 0.4397, 0.4683, 0.1641], ["S", "2i", 0.0263, 0.3998, 0.2915], ["S", "2i", 0.2562, 0.0199, 0.2977], ["S", "2i", 0.269, 0.2286, 0.047], ["S", "2i", 0.2764, 0.4195, 0.9783], ["S", "2i", 0.4701, 0.7825, 0.6525]], "relaxed_in": "r²SCAN+rVV10", "starting_structure": "a measured one from the Crystallography Open Database"}, "ground_state": {"method": "r²SCAN+rVV10", "program": "dft", "energy_above_hull_meV_per_atom": 249, "magnetic_order": "none"}, "notes_on_the_results": {"notes": ["By Löwdin's projections, N1's p orbital along the axis of Vzz holds 1.47 electrons, and the two across it 1.25 each on average; N2's p orbital along the axis of Vzz holds 1.55 electrons, and the two across it 1.17 each on average; N4's p orbital along the axis of Vzz holds 1.46 electrons, and the two across it 1.24 each on average. These counts move charge from anions to cations, so they compare only between sites with like neighbours, and to about 0.03 electron. In our tests such counts followed large changes of a gradient, but not always those of about 10%.", "Where the asymmetry is near 1, Vzz's sign and axis say little.", "The remaining notes are on the crystal's structure and ground state.", "Its volume ends 6% smaller than in the measured structure from which it began. The calculation leaves out thermal and zero-point expansion."]}, "run_times": {"this_property": ["r²SCAN+rVV10 single point with electric field gradients (66 atoms, 48 k-points): 47 s on 16 vCPUs (AMD EPYC).", "r²SCAN+rVV10 single point (66 atoms, 48 k-points): 60 s on 16 vCPUs (AMD EPYC).", "Together these used 29 vCPU-minutes."]}}